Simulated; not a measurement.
{"formula": "BAs", "space_group": "F-43m", "property": "barrier to an ion's migration", "of": {"ion": "B", "charge": 3, "mechanism": "interstitial", "path": "the easiest"}, "method": {"name": "r²SCAN in a supercell, on paths from nudged elastic bands in the learned potential PET-MAD", "program": "The DFT code, with UPET 0.3.1 and ASE 3.30 for the paths", "known_error": "For insulators' own interstitials we have compared only four barriers with measurements, and plain r²SCAN was 0.2 to 0.4 eV too low for F in three fluorites, and 0.06 for Ag in AgBr."}, "notes": ["Within one search, any second potential only recalculates the energies, with no atom moved, and its figures aren't given here.", "The remaining notes are on the crystal's structure and ground state.", "The gap in r²SCAN is typically 20 to 30% too narrow, by our tests."], "values": {"barrier_eV": null}, "structure": {"cell": {"a": 4.784}, "sites": [["B", "4a", 0, 0, 0], ["As", "4c", 0.25, 0.25, 0.25]], "relaxed_in": "r²SCAN", "starting_structure": "a measured one from the Crystallography Open Database"}, "ground_state": {"method": "r²SCAN", "program": "dft", "energy_above_hull_meV_per_atom": 19, "magnetic_order": "none"}, "notes_on_the_results": {"notes": ["No barrier is given, since with the charge of B as a simple ion, the supercell of one of the interstitial's forms has an empty level that is no higher than the top of the crystal's valence band, so the interstitial wouldn't keep that charge in r²SCAN.", "The search ran in the learned potential PET-MAD, in a supercell of 54 atoms that repeats every 10.1 Å, with the crystal's lattice held. The interstitial is made by adding B³⁺, against a uniform background charge. B has covalent bonds here, so a real interstitial may take a lower charge.", "As the potential relaxes it in this supercell, without DFT, the interstitial can rest in several forms. Form A is at (0.00, 0.00, 0.16), with 1 B at 1.49 Å and 2 As at 1.93 Å. Form B, which is 0.64 eV higher, is at (0.15, 0.15, 0.65), with 3 B at 1.87 Å and 3 As at 2.15 Å. In r²SCAN, form A is the lowest, and form B is 0.46 eV higher.", "Energies are counted from the interstitial's lowest form, and the potential's values, in the same supercell, are in brackets. Those, and the lengths of the hops, come from structures that the potential relaxed and DFT didn't. The interstitial's hops calculated in r²SCAN are one from form A to form B, in which 2 atoms move together, by 1.94 and 0.75 Å, with its saddle at 0.75 eV (0.70); one from form A to form A, in which 2 atoms move together, by 0.75 and 0.75 Å, at 1.41 eV (0.41).", "DFT's steps broke off before they had settled the saddle at 1.41 eV and the saddle at 0.75 eV, so each of those energies is only the last step's, and is no result. The potential's own energies, on structures that it relaxed and DFT didn't, give 0.70 eV in this supercell. DFT has no energy for the saddle that limits the path, and each figure that it has comes from a run that broke down, so it is no result.", "The potential's own figures are also in doubt, since the interstitial's forms shift against each other by 0.26 eV between supercells of 54 and 324 atoms."]}, "run_times": {"this_property": ["The learned potential PET-MAD, relaxations and nudged elastic bands for an interstitial's hops (55 atoms, at least 3 paths, minima and saddles relaxed again with 325 atoms): 11 min on 16 vCPUs (AMD EPYC).", "The learned potential PET-MAD, finite-difference Hessian to precondition DFT's steps, 4 runs (55 atoms): 33 to 36 s each on 4 vCPUs (Intel Xeon), summing to 2.3 min.", "r²SCAN single point, 29 runs (55 atoms, 1 k-point, charged cell): 11 to 32 s each on 4 vCPUs, summing to 7.1 min.", "Together these used 3.7 vCPU-hours."]}}